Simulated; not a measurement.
{"formula": "Cs3WF8", "space_group": "I-42m", "property": "effective masses", "method": {"name": "r²SCAN+U without spin–orbit coupling or phonons, as the bare bands' conductivity masses, averaged over each edge's carriers at 300 K", "program": "The DFT code and BoltzTraP2 26.3.1"}, "notes": ["A carrier's mass is the harmonic mean over directions.", "The distance to the next band is the least at one k-point, among the states within 0.1 eV of the edge.", "A density-of-states mass is that of one band with both spins which would hold as many carriers.", "Spin–orbit coupling on its heavy atoms can change the masses markedly.", "The moments are held in their order, which a real crystal may have lost at 300 K. Another order, even of nearly the same energy, can halve or double a heavy mass.", "Values are capped at 50 mₑ. A heavier mass is only rough, and the interpolation's noise can make it far too light.", "These masses can depend strongly on the U, and with the same U two codes differed by a quarter in one of our tests. Real carriers in such a crystal may hop as small polarons, which are left out.", "Coordinates of k are in the reciprocal axes of the conventional cell.", "The remaining notes are on the crystal's structure and ground state.", "The gap in r²SCAN+U may be too narrow, but a U on Mo or W can also open a gap in a crystal that is really a metal.", "The magnetic orders were compared without spin–orbit coupling, which is strong on W, and can change which is lowest.", "r²SCAN+U can choose the wrong magnetic order, or give one to a crystal that really has none.", "A U can give moments to a compound with one d electron that really has none, as it does the metal SrVO₃, and VO₂, whose ions really pair."], "caution": "Some of these results are doubtful; see the notes after them.", "structure": {"cell": {"a": 7.121, "c": 9.104}, "sites": [["Cs", "2a", 0, 0, 0], ["Cs", "4d", 0, 0.5, 0.25], ["W", "2b", 0, 0, 0.5], ["F", "8i", 0.1161, 0.1161, 0.3225], ["F", "8i", 0.1923, 0.1923, 0.5659]], "relaxed_in": "r²SCAN+U (U = 3 eV on W)", "starting_structure": "a calculated one from the Alexandria database"}, "values": {"electron_mass_mₑ": 3.5, "electron_masses_by_direction_mₑ": {"in the ab plane": 4.0, "along c": 2.8}, "electron_density_of_states_mass_mₑ": 2.0, "effective_density_of_conduction_states_at_300_K_per_cm3": 7.3e+19, "conduction_bottom_at": "zone-boundary point k = (0, 0, 1)", "distance_to_the_next_conduction_band_of_its_spin_eV": 0.78, "distance_to_the_conduction_bottom_of_the_other_spin_eV": 0.2, "hole_mass_mₑ": 32, "hole_masses_by_direction_mₑ": {"in the ab plane": 26, "along c": "over 50"}, "hole_density_of_states_mass_mₑ": 16, "effective_density_of_valence_states_at_300_K_per_cm3": 1.5e+21, "valence_top_at": "zone-boundary point k = (0.5, 0.5, 0.5)", "distance_to_the_next_valence_band_of_its_spin_eV": 2.32, "distance_to_the_valence_top_of_the_other_spin_eV": 2.39}, "ground_state": {"method": "r²SCAN+U", "program": "dft", "energy_above_hull_meV_per_atom": 0, "magnetic_order": "ferromagnetic", "kind_of_order_is_decided_in_this_method": false}, "notes_on_the_results": {"notes": ["Holes, whose edge lies at the zone-boundary point k = (0.5, 0.5, 0.5): 25.5 mₑ in the ab plane and 66 along c, with a harmonic mean of 32.0. Their density-of-states mass, that of one band with both spins which would hold as many carriers as all their valleys do, is 15.6 mₑ. At the edge's own wavevector, the next band of its spin lies 2.44 eV lower. Among the states within 0.1 eV of the edge, that vertical distance falls to about 2.32 eV. The other spin's edge lies about 2.39 eV lower.", "HSE06 puts the conduction bottom in the other spin, so the electrons' masses may differ from these.", "The remaining notes are on the crystal's structure and ground state.", "The magnetic order is undecided, since the lowest states are too close to rank with confidence.", "The gap depends on the order: in r²SCAN+U and on the same k-points, another state, with opposed spins and no net moment, has a gap that is 0.11 eV wider."], "on_the_method": {"known_error": "We have no test on magnets or on bands as narrow as its electrons' and holes', whose masses depend strongly on the functional and the U, and whose real carriers often hop as small polarons."}}, "run_times": {"this_property": ["r²SCAN+U single point with band energies, 4 runs (12 atoms, 192 k-points, spin-polarised): from 12 s (bands at 30 k-points) to 60 s (bands at 320 k-points) on 16 vCPUs (AMD EPYC), summing to 2.6 min.", "BoltzTraP2, band interpolation and Boltzmann transport (12 atoms, 3 bands, 120 irreducible k-points): 3 s on 4 vCPUs (AMD EPYC).", "Together these used 42 vCPU-minutes."]}}